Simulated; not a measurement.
{"formula": "Ca2CeCl8", "space_group": "C2/m", "property": "spin–orbit splittings at the band edges", "method": {"name": "r²SCAN with spin–orbit coupling", "program": "dft", "known_error": "In our tests on 11 semiconductors with no atom heavier than tellurium, r²SCAN's split-off energies were typically 5% under the measured ones (in Carrier and Wei, arXiv:cond-mat/0403409), while its gaps are usually too narrow, and its spin splittings have had only one test against measurement (Sakano et al., arXiv:1205.3005)."}, "notes": ["The bands, and so the gap, were made self-consistent with spin–orbit coupling, with no atom moved.", "The crystal has an inversion, which with time reversal keeps every level twofold, so no band's spins are split.", "Coordinates of k are in the reciprocal axes of the conventional cell."], "caution": "The crystal's structure or ground state is in some doubt; see the notes after the results.", "values": {"r²SCAN_gap_without_the_coupling_eV": 1.01, "r²SCAN_gap_with_the_coupling_eV": 0.91, "valence_top_at": "near k = (0, 0, 0.25)", "conduction_bottom_at": "Γ", "valence_spin_splitting_meV": 0, "valence_spin_splitting_coefficient_α_eV_Å": 0, "conduction_spin_splitting_meV": 0, "conduction_spin_splitting_coefficient_α_eV_Å": 0}, "structure": {"cell": {"a": 11.53, "b": 8.774, "c": 6.189, "beta": 107.27}, "sites": [["Ca", "4i", 0.341, 0, 0.5728], ["Ce", "2a", 0, 0, 0], ["Cl", "4i", 0.1334, 0, 0.7328], ["Cl", "4i", 0.4217, 0, 0.2116], ["Cl", "8j", 0.1537, 0.2, 0.253]], "relaxed_in": "r²SCAN+rVV10", "starting_structure": "a calculated one from the Alexandria database"}, "ground_state": {"method": "r²SCAN+rVV10", "program": "dft", "energy_above_hull_meV_per_atom": 70, "magnetic_order": "none"}, "notes_on_the_results": {"notes": ["Without the coupling, neither edge is a threefold level that lies clear of the other bands, so no split-off energy is given.", "The remaining notes are on the crystal's structure and ground state.", "At its size, the gap in r²SCAN+rVV10 is typically 20 to 40% too narrow, by our tests, and can be under half the real one."]}, "run_times": {"this_property": ["r²SCAN single point, 2 runs (11 atoms): 8 s (30 k-points) and 21 s (147 k-points) on 4 vCPUs (Intel Xeon).", "r²SCAN single point with band energies (11 atoms, 30 k-points, bands at 90 k-points): 8 s on 16 vCPUs (Intel Xeon).", "r²SCAN single point with band energies, 2 runs (11 atoms, 30 k-points): 13 s (bands at 30 k-points) and 16 s (bands at 28 k-points) on 4 vCPUs (Intel Xeon).", "r²SCAN+SOC single point with band energies (11 atoms, 30 k-points, with a search for the band edges over many further k-points): 13 s on 16 vCPUs (Intel Xeon).", "Together these used 9.5 vCPU-minutes."]}}